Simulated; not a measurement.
{"formula": "C2H2N4O3", "space_group": "P2_1/c", "property": "orbital make-up of the electronic states", "method": {"name": "r²SCAN+rVV10, with Löwdin's projections of the states", "program": "our DFT code", "known_error": "In our tests on 61 crystals, our DFT code and VASP agreed within 0.05 eV on a centre and 1 point on a share nine times in ten, but another choice of orbitals often changes a share by 10 to 60% of itself, and typically moves a centre by 0.1 eV, or by 0.3 for an early metal's d and 0.7 for a metal's p."}, "notes": ["Our DFT code projects the states on free atoms' orbitals, made orthogonal by Löwdin's method, and our own script averages over energy, so counts and shares are approximate.", "A shell's centre is the mean energy of the middle 80% of its filled states, over all its element's atoms, and its marks are the means around their 10% and 90% points. Its count includes its share of the bonds, so a formally empty shell has one too.", "Energies are from the valence-band top, and states are counted down to −12 eV. A shell may have gaps between its marks, so its centre is a mean and needn't be a level. Weight in a distant band can pull a mark far out, and the centre too.", "The shares of the highest filled and the lowest empty state are means over any states that are degenerate with them. Those within 0.3 eV can differ, since a flatter band nearby can outweigh that state.", "The rest of the states lies in shells that aren't named, such as most elements' outer s, or in no orbital, as between the atoms.", "The remaining notes are on the crystal's structure and ground state.", "In a crystal of molecules, the gap in r²SCAN+rVV10 was typically 35 to 45% narrower than by G₀W₀ in our tests."], "caution": "Some of these results are doubtful; see the notes after them.", "values": {"filled_shells": {"C 2p": {"electrons_per_atom": 1.8, "centre_eV": -6.05, "lower_mark_eV": -10.1, "upper_mark_eV": -1.4}, "H 1s": {"electrons_per_atom": 0.5, "centre_eV": -8.56, "lower_mark_eV": -11.5, "upper_mark_eV": -6.4}, "O 2p": {"electrons_per_atom": 4.5, "centre_eV": -3.31, "lower_mark_eV": -8.1, "upper_mark_eV": -1.0}, "N 2p": {"electrons_per_atom": 3.1, "centre_eV": -6.01, "lower_mark_eV": -10.5, "upper_mark_eV": -1.3}}, "shares_within_0.3_eV_of_the_valence_band_top_percent": {"N 2p": 47, "O 2p": 37, "C 2p": 14, "the rest": 1}, "shares_within_0.3_eV_of_the_conduction_band_bottom_percent": {"N 2p": 49, "O 2p": 45, "C 2p": 3, "the rest": 3}, "shares_of_the_highest_filled_state_percent": {"N 2p": 48, "O 2p": 38, "C 2p": 13, "the rest": 1}, "shares_of_the_lowest_empty_state_percent": {"N 2p": 47, "O 2p": 46, "C 2p": 4, "the rest": 3}}, "structure": {"cell": {"a": 9.302, "b": 5.327, "c": 8.937, "beta": 102.99}, "sites": [["C", "4e", 0.201, 0.2388, 0.2737], ["C", "4e", 0.2635, 0.5472, 0.1413], ["H", "4e", 0.0431, -0.0239, 0.6786], ["H", "4e", 0.4248, 0.0994, 0.3121], ["O", "4e", 0.134, 0.6256, 0.5195], ["O", "4e", 0.1359, 0.088, 0.3387], ["O", "4e", 0.362, 0.6738, 0.4995], ["N", "4e", 0.1492, 0.0481, 0.6926], ["N", "4e", 0.2527, 0.7347, 0.5465], ["N", "4e", 0.3464, 0.228, 0.2638], ["N", "4e", 0.3848, 0.0816, 0.6818]], "relaxed_in": "r²SCAN+rVV10", "starting_structure": "a measured one from the Crystallography Open Database"}, "ground_state": {"method": "r²SCAN+rVV10", "program": "our DFT code", "energy_above_hull_meV_per_atom": 440, "magnetic_order": "none"}, "notes_on_the_results": {"notes": ["What a shell has below the lowest energy that is counted, as in the 2s bands of N, O and F, is left out, so its count can be short. That limit may run through a band here, so the marks and centres of C 2p, H 1s and N 2p may depend on it."]}, "run_times": {"this_property": ["Our DFT code, r²SCAN+rVV10 single point with density of states (44 atoms, 45 k-points, 462-point k-mesh for the density of states): 81 s on 16 vCPUs (Intel Xeon)."]}}